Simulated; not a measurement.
{"material": "amorphous Sc₀.₈Si₀.₂O₀.₉₇N₀.₄₂ on GaN", "family": "amorphous insulators on GaN and silicon carbide", "design": {"channel": "GaN", "host": "Sc", "guest": "Si", "share": 0.2, "nitrogen": 0.3}, "what": "one periodic stack of amorphous Sc₀.₈Si₀.₂O₀.₉₇N₀.₄₂ and GaN(0001), with two interfaces", "formula": "Ga120Sc40H18N144O53Si10", "method": "Quenched from the melt with the learned potential PET-MAD, and partly relaxed in r²SCAN with the channel's inner planes held. The barriers use this stack's line-up, HSE06 edges for the channel, and dielectric-dependent PBE0 edges for the vibrating glass. The channel is two mirrored halves, whose backs are capped with hydrogen and face each other across a gap.", "check_against_measurements": {"summary": "Barriers for holes were compared with 18 photoemission values from three groups, mostly of simple oxides on GaN. A change of insulator within one group's values was 0.63 eV off, against 1.03 eV for predicting no change, but among the metal oxides alone it was hardly better than predicting no change. Barriers for electrons failed the same check (1.6 eV off, no better than no change), and oxynitrides, the interface's own dipole and the other properties are unchecked.", "properties": {"barrier for holes": {"bar": "missed, with an error in a change of 0.63 eV, where 0.5 was allowed and predicting no change gives 1.03", "least_change_taken_as_resolved": "0.65 eV"}}, "failed": {"barrier for electrons": "an error in a change of 1.63 eV, against a bar of 0.50 and 1.60 for predicting no change"}}, "known_limit": "Against 12 measured cases on GaN and SiC, ten of this method's conduction edges were within about 0.8 eV, as often high as low. MgO's was about 3 eV too low, and that of an oxide of Al and Ti 1.5 eV too high. So a change in the barrier for electrons between insulators was no better than predicting none.", "caveats": ["By our own rule, a cell is partly crystallised if its cations' strongest Bragg peak is over half a perfect crystal's. Glassy ones have 0.15 to 0.4 of it, and some lie between.", "The hybrid's gaps of these glasses can miss those of real films by about 2 eV either way. Silica's is 9.9 eV against a measured 8.9 (Afanas'ev and Stesmans, 2000), and MgO's barriers on GaN are 2.3 eV for holes and 0.1 for electrons, against a measured 1.2 and 2.8 (Supardan and colleagues, 2019)."], "quench_ps": 13.8, "partly_crystallised": false, "strongest_bragg_peak_of_the_cations": 0.225, "barriers_ev": {"electrons": 1.177, "holes": 0.389}, "r2scan_gap_at_one_k_point_ev": 2.071, "largest_force_left_ev_angstrom": 0.098, "structure_from_learned_potential": {"lattice_angstrom": [[9.567, 5.524, 0.0], [-9.567, 5.524, 0.0], [0.0, 0.0, 46.957]], "sites_fractional": [["Ga", 0.0028, 0.507, 0.5974], ["Ga", 0.1681, 0.8452, 0.601], ["Ga", 0.9983, 0.006, 0.5981], ["Ga", 0.1687, 0.3373, 0.5958], ["Ga", 0.3319, 0.6705, 0.5981], ["Ga", 0.3349, 0.1712, 0.5948], ["Ga", 0.5006, 0.5014, 0.5988], ["Ga", 0.6681, 0.8352, 0.5966], ["Ga", 0.5026, 0.0046, 0.5967], ["Ga", 0.6693, 0.3373, 0.5982], ["Ga", 0.834, 0.6702, 0.5997], ["Ga", 0.8335, 0.1691, 0.5958], ["N", 0.1682, 0.6769, 0.5852], ["N", 0.3347, 0.0031, 0.5838], ["N", 0.1665, 0.1698, 0.5831], ["N", 0.3356, 0.5041, 0.5843], ["N", 0.5001, 0.8352, 0.5842], ["N", 0.502, 0.3379, 0.5838], ["N", 0.6659, 0.6669, 0.5844], ["N", 0.8327, 0.0009, 0.5829], ["N", 0.668, 0.171, 0.5829], ["N", 0.8354, 0.5047, 0.584], ["N", 0.9997, 0.8389, 0.5847], ["N", 0.0031, 0.34, 0.5834], ["Ga", 0.1668, 0.6687, 0.543], ["Ga", 0.3328, 0.9991, 0.5423], ["Ga", 0.1659, 0.1664, 0.5417], ["Ga", 0.3343, 0.5008, 0.5424], ["Ga", 0.5, 0.8334, 0.5424], ["Ga", 0.501, 0.3345, 0.5422], ["Ga", 0.667, 0.6663, 0.5427], ["Ga", 0.8336, 0.9998, 0.5418], ["Ga", 0.6667, 0.1675, 0.5419], ["Ga", 0.8336, 0.5009, 0.5426], ["Ga", 0.0, 0.8337, 0.5432], ["Ga", 0.0004, 0.3346, 0.5419], ["N", 0.0, 0.5, 0.5286], ["N", 0.1667, 0.8333, 0.5286], ["N", 0.0, 0.0, 0.5286], ["N", 0.1667, 0.3333, 0.5286], ["N", 0.3333, 0.6667, 0.5286], ["N", 0.3333, 0.1667, 0.5286], ["N", 0.5, 0.5, 0.5286], ["N", 0.6667, 0.8333, 0.5286], ["N", 0.5, 0.0, 0.5286], ["N", 0.6667, 0.3333, 0.5286], ["N", 0.8333, 0.6667, 0.5286], ["N", 0.8333, 0.1667, 0.5286], ["Ga", 0.0, 0.5, 0.4869], ["Ga", 0.1667, 0.8333, 0.4869], ["Ga", 0.0, 0.0, 0.4869], ["Ga", 0.1667, 0.3333, 0.4869], ["Ga", 0.3333, 0.6667, 0.4869], ["Ga", 0.3333, 0.1667, 0.4869], ["Ga", 0.5, 0.5, 0.4869], ["Ga", 0.6667, 0.8333, 0.4869], ["Ga", 0.5, 0.0, 0.4869], ["Ga", 0.6667, 0.3333, 0.4869], ["Ga", 0.8333, 0.6667, 0.4869], ["Ga", 0.8333, 0.1667, 0.4869], ["N", 0.1667, 0.6667, 0.4733], ["N", 0.3333, 1.0, 0.4733], ["N", 0.1667, 0.1667, 0.4733], ["N", 0.3333, 0.5, 0.4733], ["N", 0.5, 0.8333, 0.4733], ["N", 0.5, 0.3333, 0.4733], ["N", 0.6667, 0.6667, 0.4733], ["N", 0.8333, 1.0, 0.4733], ["N", 0.6667, 0.1667, 0.4733], ["N", 0.8333, 0.5, 0.4733], ["N", 0.0, 0.8333, 0.4733], ["N", 1.0, 0.3333, 0.4733], ["Ga", 0.1667, 0.6667, 0.4316], ["Ga", 0.3333, 1.0, 0.4316], ["Ga", 0.1667, 0.1667, 0.4316], ["Ga", 0.3333, 0.5, 0.4316], ["Ga", 0.5, 0.8333, 0.4316], ["Ga", 0.5, 0.3333, 0.4316], ["Ga", 0.6667, 0.6667, 0.4316], ["Ga", 0.8333, 1.0, 0.4316], ["Ga", 0.6667, 0.1667, 0.4316], ["Ga", 0.8333, 0.5, 0.4316], ["Ga", 0.0, 0.8333, 0.4316], ["Ga", 1.0, 0.3333, 0.4316], ["N", 0.0, 0.5, 0.418], ["N", 0.1667, 0.8333, 0.418], ["N", 0.0, 0.0, 0.418], ["N", 0.1667, 0.3333, 0.418], ["N", 0.3333, 0.6667, 0.418], ["N", 0.3333, 0.1667, 0.418], ["N", 0.5, 0.5, 0.418], ["N", 0.6667, 0.8333, 0.418], ["N", 0.5, 0.0, 0.418], ["N", 0.6667, 0.3333, 0.418], ["N", 0.8333, 0.6667, 0.418], ["N", 0.8333, 0.1667, 0.418], ["Ga", 0.0, 0.5, 0.3763], ["Ga", 0.1667, 0.8333, 0.3763], ["Ga", 0.0, 0.0, 0.3763], ["Ga", 0.1667, 0.3333, 0.3763], ["Ga", 0.3333, 0.6667, 0.3763], ["Ga", 0.3333, 0.1667, 0.3763], ["Ga", 0.5, 0.5, 0.3763], ["Ga", 0.6667, 0.8333, 0.3763], ["Ga", 0.5, 0.0, 0.3763], ["Ga", 0.6667, 0.3333, 0.3763], ["Ga", 0.8333, 0.6667, 0.3763], ["Ga", 0.8333, 0.1667, 0.3763], ["N", 0.1667, 0.6667, 0.3626], ["N", 0.3333, 1.0, 0.3626], ["N", 0.1667, 0.1667, 0.3626], ["N", 0.3333, 0.5, 0.3626], ["N", 0.5, 0.8333, 0.3626], ["N", 0.5, 0.3333, 0.3626], ["N", 0.6667, 0.6667, 0.3626], ["N", 0.8333, 1.0, 0.3626], ["N", 0.6667, 0.1667, 0.3626], ["N", 0.8333, 0.5, 0.3626], ["N", 0.0, 0.8333, 0.3626], ["N", 1.0, 0.3333, 0.3626], ["H", 0.3333, 1.0, 0.3409], ["H", 0.1667, 0.1667, 0.3409], ["H", 0.3333, 0.5, 0.3409], ["H", 0.5, 0.8333, 0.3409], ["H", 0.6667, 0.6667, 0.3409], ["H", 0.6667, 0.1667, 0.3409], ["H", 0.8333, 0.5, 0.3409], ["H", 0.0, 0.8333, 0.3409], ["H", 1.0, 0.3333, 0.3409], ["Ga", 0.9998, 0.4955, 0.0025], ["Ga", 0.171, 0.8317, 0.0015], ["Ga", 0.0003, 0.9905, 0.0011], ["Ga", 0.1667, 0.326, 0.9993], ["Ga", 0.3287, 0.6604, 0.0004], ["Ga", 0.3368, 0.1625, 0.9984], ["Ga", 0.5014, 0.4928, 0.0009], ["Ga", 0.6645, 0.8232, 0.0002], ["Ga", 0.5034, 0.9968, 0.0006], ["Ga", 0.6724, 0.3242, 0.9963], ["Ga", 0.8351, 0.6608, 0.9978], ["Ga", 0.8319, 0.1587, 0.0029], ["N", 0.1674, 0.663, 0.0152], ["N", 0.337, 0.9992, 0.014], ["N", 0.1684, 0.161, 0.0131], ["N", 0.3318, 0.4945, 0.0126], ["N", 0.4972, 0.8255, 0.0136], ["N", 0.5048, 0.3266, 0.0124], ["N", 0.6684, 0.6591, 0.0138], ["N", 0.8325, 0.9905, 0.0139], ["N", 0.6679, 0.1616, 0.015], ["N", 0.8313, 0.4941, 0.0133], ["N", 0.0001, 0.8258, 0.014], ["N", 0.0018, 0.3273, 0.0135], ["Ga", 0.1672, 0.6667, 0.0561], ["Ga", 0.3341, 0.0006, 0.0554], ["Ga", 0.1675, 0.166, 0.055], ["Ga", 0.3332, 0.4995, 0.0551], ["Ga", 0.4997, 0.8326, 0.0553], ["Ga", 0.5013, 0.3317, 0.0545], ["Ga", 0.6676, 0.6658, 0.0552], ["Ga", 0.833, 0.9982, 0.0556], ["Ga", 0.6664, 0.167, 0.0557], ["Ga", 0.8317, 0.4991, 0.0548], ["Ga", 0.9994, 0.8315, 0.0554], ["Ga", 0.0007, 0.3327, 0.0556], ["N", 0.0, 0.5, 0.0689], ["N", 0.1667, 0.8333, 0.0689], ["N", 0.0, 0.0, 0.0689], ["N", 0.1667, 0.3333, 0.0689], ["N", 0.3333, 0.6667, 0.0689], ["N", 0.3333, 0.1667, 0.0689], ["N", 0.5, 0.5, 0.0689], ["N", 0.6667, 0.8333, 0.0689], ["N", 0.5, 0.0, 0.0689], ["N", 0.6667, 0.3333, 0.0689], ["N", 0.8333, 0.6667, 0.0689], ["N", 0.8333, 0.1667, 0.0689], ["Ga", 0.0, 0.5, 0.1106], ["Ga", 0.1667, 0.8333, 0.1106], ["Ga", 0.0, 0.0, 0.1106], ["Ga", 0.1667, 0.3333, 0.1106], ["Ga", 0.3333, 0.6667, 0.1106], ["Ga", 0.3333, 0.1667, 0.1106], ["Ga", 0.5, 0.5, 0.1106], ["Ga", 0.6667, 0.8333, 0.1106], ["Ga", 0.5, 0.0, 0.1106], ["Ga", 0.6667, 0.3333, 0.1106], ["Ga", 0.8333, 0.6667, 0.1106], ["Ga", 0.8333, 0.1667, 0.1106], ["N", 0.1667, 0.6667, 0.1243], ["N", 0.3333, 1.0, 0.1243], ["N", 0.1667, 0.1667, 0.1243], ["N", 0.3333, 0.5, 0.1243], ["N", 0.5, 0.8333, 0.1243], ["N", 0.5, 0.3333, 0.1243], ["N", 0.6667, 0.6667, 0.1243], ["N", 0.8333, 1.0, 0.1243], ["N", 0.6667, 0.1667, 0.1243], ["N", 0.8333, 0.5, 0.1243], ["N", 0.0, 0.8333, 0.1243], ["N", 1.0, 0.3333, 0.1243], ["Ga", 0.1667, 0.6667, 0.1659], ["Ga", 0.3333, 1.0, 0.1659], ["Ga", 0.1667, 0.1667, 0.1659], ["Ga", 0.3333, 0.5, 0.1659], ["Ga", 0.5, 0.8333, 0.1659], ["Ga", 0.5, 0.3333, 0.1659], ["Ga", 0.6667, 0.6667, 0.1659], ["Ga", 0.8333, 1.0, 0.1659], ["Ga", 0.6667, 0.1667, 0.1659], ["Ga", 0.8333, 0.5, 0.1659], ["Ga", 0.0, 0.8333, 0.1659], ["Ga", 1.0, 0.3333, 0.1659], ["N", 0.0, 0.5, 0.1796], ["N", 0.1667, 0.8333, 0.1796], ["N", 0.0, 0.0, 0.1796], ["N", 0.1667, 0.3333, 0.1796], ["N", 0.3333, 0.6667, 0.1796], ["N", 0.3333, 0.1667, 0.1796], ["N", 0.5, 0.5, 0.1796], ["N", 0.6667, 0.8333, 0.1796], ["N", 0.5, 0.0, 0.1796], ["N", 0.6667, 0.3333, 0.1796], ["N", 0.8333, 0.6667, 0.1796], ["N", 0.8333, 0.1667, 0.1796], ["Ga", 0.0, 0.5, 0.2212], ["Ga", 0.1667, 0.8333, 0.2212], ["Ga", 0.0, 0.0, 0.2212], ["Ga", 0.1667, 0.3333, 0.2212], ["Ga", 0.3333, 0.6667, 0.2212], ["Ga", 0.3333, 0.1667, 0.2212], ["Ga", 0.5, 0.5, 0.2212], ["Ga", 0.6667, 0.8333, 0.2212], ["Ga", 0.5, 0.0, 0.2212], ["Ga", 0.6667, 0.3333, 0.2212], ["Ga", 0.8333, 0.6667, 0.2212], ["Ga", 0.8333, 0.1667, 0.2212], ["N", 0.1667, 0.6667, 0.2349], ["N", 0.3333, 1.0, 0.2349], ["N", 0.1667, 0.1667, 0.2349], ["N", 0.3333, 0.5, 0.2349], ["N", 0.5, 0.8333, 0.2349], ["N", 0.5, 0.3333, 0.2349], ["N", 0.6667, 0.6667, 0.2349], ["N", 0.8333, 1.0, 0.2349], ["N", 0.6667, 0.1667, 0.2349], ["N", 0.8333, 0.5, 0.2349], ["N", 0.0, 0.8333, 0.2349], ["N", 1.0, 0.3333, 0.2349], ["H", 0.3333, 1.0, 0.2566], ["H", 0.1667, 0.1667, 0.2566], ["H", 0.3333, 0.5, 0.2566], ["H", 0.5, 0.8333, 0.2566], ["H", 0.6667, 0.6667, 0.2566], ["H", 0.6667, 0.1667, 0.2566], ["H", 0.8333, 0.5, 0.2566], ["H", 0.0, 0.8333, 0.2566], ["H", 1.0, 0.3333, 0.2566], ["O", 0.5724, 0.0129, 0.8469], ["N", 0.0076, 0.3033, 0.6799], ["O", 0.0124, 0.5148, 0.638], ["O", 0.1424, 0.6442, 0.6926], ["Sc", 0.3413, 0.8367, 0.6979], ["O", 0.4276, 0.4841, 0.9043], ["N", 0.8107, 0.0037, 0.8627], ["O", 0.0335, 0.2212, 0.7407], ["Sc", 0.3241, 0.1448, 0.7156], ["O", 0.3195, 0.1656, 0.6354], ["O", 0.1612, 0.2979, 0.9588], ["O", 0.6899, 0.1718, 0.6842], ["O", 0.5878, 0.5524, 0.8621], ["Si", 0.5193, 0.622, 0.8836], ["Sc", 0.6048, 0.9499, 0.8842], ["Sc", 0.7428, 0.7487, 0.7785], ["Sc", 0.23, 0.5907, 0.7826], ["Sc", 0.497, 0.6788, 0.6599], ["Sc", 0.8461, 0.2954, 0.78], ["Sc", 0.8441, 0.4937, 0.9362], ["Sc", 0.9499, 0.5036, 0.7174], ["O", 0.4018, 0.7768, 0.7963], ["Sc", 0.6609, 0.9999, 0.6593], ["Si", 0.9994, 0.1965, 0.6504], ["Sc", 0.689, 0.856, 0.7161], ["O", 0.192, 0.9485, 0.7381], ["N", 0.8474, 0.1691, 0.6354], ["N", 0.7114, 0.3031, 0.9573], ["Si", 0.2707, 0.9019, 0.7627], ["O", 0.4926, 0.3227, 0.6835], ["Si", 0.1663, 0.0313, 0.6498], ["Si", 0.3692, 0.1781, 0.7758], ["N", 0.4056, 0.8781, 0.9077], ["Sc", 0.3308, 0.3359, 0.6677], ["N", 0.3132, 0.0157, 0.7919], ["Sc", 0.118, 0.9077, 0.823], ["O", 0.0235, 0.5223, 0.9636], ["O", 0.2983, 0.6635, 0.9583], ["N", 0.1834, 0.8286, 0.9611], ["Sc", 0.9945, 0.0678, 0.7714], ["O", 0.6317, 0.7824, 0.9619], ["O", 0.4139, 0.0453, 0.6951], ["Sc", 0.6486, 0.627, 0.9391], ["O", 0.343, 0.5184, 0.6834], ["O", 0.9978, 0.9803, 0.961], ["Sc", 0.3362, 0.3277, 0.938], ["O", 0.6809, 0.4816, 0.913], ["O", 0.6918, 0.027, 0.7369], ["N", 0.2831, 0.4827, 0.7525], ["O", 0.4941, 0.4956, 0.6394], ["N", 0.8639, 0.8972, 0.7461], ["N", 0.1588, 0.8781, 0.6414], ["Sc", 0.9525, 0.6196, 0.7857], ["Sc", 0.4862, 0.6955, 0.8221], ["N", 0.758, 0.437, 0.7925], ["Sc", 0.9796, 0.8189, 0.7305], ["O", 0.2927, 0.3157, 0.7144], ["O", 0.1642, 0.7963, 0.8468], ["O", 0.5839, 0.5906, 0.8046], ["Sc", 0.8758, 0.1765, 0.7118], ["Sc", 0.6339, 0.4524, 0.8222], ["O", 0.5602, 0.7411, 0.7484], ["O", 0.4624, 0.7046, 0.8642], ["N", 0.4815, 0.2064, 0.7479], ["N", 0.5262, 0.0043, 0.9604], ["Sc", 0.6696, 0.5011, 0.6621], ["Si", 0.1495, 0.6649, 0.9481], ["O", 0.1789, 0.9458, 0.9062], ["Si", 0.6852, 0.1426, 0.9479], ["Sc", 0.5034, 0.1706, 0.658], ["O", 0.4866, 0.4763, 0.9613], ["Sc", 0.5884, 0.1241, 0.7238], ["N", 0.667, 0.3385, 0.6383], ["Sc", 0.7529, 0.0398, 0.8233], ["Sc", 0.5144, 0.1192, 0.8228], ["O", 0.1999, 0.107, 0.6809], ["Sc", 0.4876, 0.812, 0.9403], ["Sc", 0.0202, 0.8267, 0.939], ["O", 0.8432, 0.4976, 0.6842], ["O", 0.1627, 0.739, 0.7702], ["Sc", 0.4027, 0.4435, 0.7844], ["N", 0.0497, 0.1072, 0.9036], ["O", 0.4551, 0.2943, 0.8017], ["O", 0.6489, 0.6764, 0.6894], ["O", 0.5154, 0.0178, 0.636], ["N", 0.0164, 0.0422, 0.6403], ["N", 0.5128, 0.8363, 0.6883], ["N", 0.8308, 0.6743, 0.6398], ["Sc", 0.6737, 0.4102, 0.7521], ["O", 0.9118, 0.1529, 0.7962], ["O", 0.0235, 0.4756, 0.7863], ["Sc", 0.2115, 0.7854, 0.8867], ["O", 0.5571, 0.5019, 0.7506], ["O", 0.8868, 0.6101, 0.7431], ["O", 0.649, 0.1148, 0.7952], ["O", 0.3411, 0.1643, 0.958], ["O", 0.6121, 0.7461, 0.9072], ["O", 0.34, 0.2098, 0.8985], ["Sc", 0.169, 0.5092, 0.6637], ["Sc", 0.8407, 0.8416, 0.6617], ["N", 0.8042, 0.3162, 0.7366], ["N", 0.2354, 0.212, 0.7674], ["Si", 0.1832, 0.0818, 0.8901], ["O", 0.6749, 0.8631, 0.8015], ["O", 0.9659, 0.8085, 0.6893], ["N", 0.0641, 0.6542, 0.9168], ["O", 0.698, 0.1009, 0.9149], ["O", 0.8218, 0.1344, 0.9629], ["O", 0.5783, 0.2909, 0.8504], ["Si", 0.2046, 0.3125, 0.7426], ["Sc", 0.8349, 0.3348, 0.6571], ["O", 0.1588, 0.3257, 0.637], ["Sc", 0.5575, 0.9002, 0.77], ["Sc", 0.357, 0.0007, 0.9375], ["Sc", 0.5366, 0.3742, 0.8849], ["O", 0.8192, 0.9989, 0.6864], ["O", 0.3248, 0.6515, 0.6373], ["Si", 0.9704, 0.0506, 0.8709], ["Sc", 0.4538, 0.5566, 0.7232], ["Sc", 0.0053, 0.689, 0.6606], ["N", 0.1088, 0.0416, 0.856], ["Sc", 0.9859, 0.1341, 0.9429], ["N", 0.9424, 0.8004, 0.7967], ["N", 0.8375, 0.6599, 0.9568], ["O", 0.6697, 0.8372, 0.637], ["O", 0.3157, 0.5166, 0.811], ["O", 0.4018, 0.9076, 0.7441]]}, "structure_after_r2scan": {"lattice_angstrom": [[9.567, 5.524, 0.0], [-9.567, 5.524, 0.0], [0.0, 0.0, 46.957]], "sites_fractional": [["Ga", 0.0014, 0.5075, 0.5975], ["Ga", 0.1664, 0.846, 0.6007], ["Ga", 0.9966, 0.0065, 0.5981], ["Ga", 0.1671, 0.3377, 0.5959], ["Ga", 0.3304, 0.6706, 0.5979], ["Ga", 0.3335, 0.1718, 0.5949], ["Ga", 0.499, 0.502, 0.5988], ["Ga", 0.6664, 0.8358, 0.5967], ["Ga", 0.5011, 0.0053, 0.5967], ["Ga", 0.6678, 0.338, 0.5983], ["Ga", 0.8322, 0.6709, 0.5997], ["Ga", 0.8316, 0.1697, 0.596], ["N", 0.1668, 0.6773, 0.5851], ["N", 0.3336, 0.0041, 0.5838], ["N", 0.1651, 0.1704, 0.5832], ["N", 0.3339, 0.5041, 0.5843], ["N", 0.4987, 0.8358, 0.5842], ["N", 0.5003, 0.3384, 0.5838], ["N", 0.664, 0.6676, 0.5844], ["N", 0.8314, 0.0017, 0.583], ["N", 0.6665, 0.1715, 0.5829], ["N", 0.8345, 0.5055, 0.5841], ["N", 0.9982, 0.8398, 0.5846], ["N", 0.002, 0.3405, 0.5835], ["Ga", 0.1666, 0.6687, 0.543], ["Ga", 0.3327, 0.9993, 0.5423], ["Ga", 0.1658, 0.1665, 0.5418], ["Ga", 0.3342, 0.5007, 0.5425], ["Ga", 0.4999, 0.8336, 0.5425], ["Ga", 0.5009, 0.3347, 0.5423], ["Ga", 0.6668, 0.6664, 0.5428], ["Ga", 0.8335, 0.9999, 0.5419], ["Ga", 0.6666, 0.1676, 0.542], ["Ga", 0.8335, 0.501, 0.5427], ["Ga", 0.9997, 0.8338, 0.5432], ["Ga", 0.0003, 0.3347, 0.5421], ["N", 0.0, 0.5, 0.5286], ["N", 0.1667, 0.8333, 0.5286], ["N", 0.0, 0.0, 0.5286], ["N", 0.1667, 0.3333, 0.5286], ["N", 0.3333, 0.6667, 0.5286], ["N", 0.3333, 0.1667, 0.5286], ["N", 0.5, 0.5, 0.5286], ["N", 0.6667, 0.8333, 0.5286], ["N", 0.5, 0.0, 0.5286], ["N", 0.6667, 0.3333, 0.5286], ["N", 0.8333, 0.6667, 0.5286], ["N", 0.8333, 0.1667, 0.5286], ["Ga", 0.0, 0.5, 0.4869], ["Ga", 0.1667, 0.8333, 0.4869], ["Ga", 0.0, 0.0, 0.4869], ["Ga", 0.1667, 0.3333, 0.4869], ["Ga", 0.3333, 0.6667, 0.4869], ["Ga", 0.3333, 0.1667, 0.4869], ["Ga", 0.5, 0.5, 0.4869], ["Ga", 0.6667, 0.8333, 0.4869], ["Ga", 0.5, 0.0, 0.4869], ["Ga", 0.6667, 0.3333, 0.4869], ["Ga", 0.8333, 0.6667, 0.4869], ["Ga", 0.8333, 0.1667, 0.4869], ["N", 0.1667, 0.6667, 0.4733], ["N", 0.3333, 1.0, 0.4733], ["N", 0.1667, 0.1667, 0.4733], ["N", 0.3333, 0.5, 0.4733], ["N", 0.5, 0.8333, 0.4733], ["N", 0.5, 0.3333, 0.4733], ["N", 0.6667, 0.6667, 0.4733], ["N", 0.8333, 1.0, 0.4733], ["N", 0.6667, 0.1667, 0.4733], ["N", 0.8333, 0.5, 0.4733], ["N", 0.0, 0.8333, 0.4733], ["N", 1.0, 0.3333, 0.4733], ["Ga", 0.1667, 0.6667, 0.4316], ["Ga", 0.3333, 1.0, 0.4316], ["Ga", 0.1667, 0.1667, 0.4316], ["Ga", 0.3333, 0.5, 0.4316], ["Ga", 0.5, 0.8333, 0.4316], ["Ga", 0.5, 0.3333, 0.4316], ["Ga", 0.6667, 0.6667, 0.4316], ["Ga", 0.8333, 1.0, 0.4316], ["Ga", 0.6667, 0.1667, 0.4316], ["Ga", 0.8333, 0.5, 0.4316], ["Ga", 0.0, 0.8333, 0.4316], ["Ga", 1.0, 0.3333, 0.4316], ["N", 0.0, 0.5, 0.418], ["N", 0.1667, 0.8333, 0.418], ["N", 0.0, 0.0, 0.418], ["N", 0.1667, 0.3333, 0.418], ["N", 0.3333, 0.6667, 0.418], ["N", 0.3333, 0.1667, 0.418], ["N", 0.5, 0.5, 0.418], ["N", 0.6667, 0.8333, 0.418], ["N", 0.5, 0.0, 0.418], ["N", 0.6667, 0.3333, 0.418], ["N", 0.8333, 0.6667, 0.418], ["N", 0.8333, 0.1667, 0.418], ["Ga", 0.0, 0.5, 0.3763], ["Ga", 0.1667, 0.8333, 0.3763], ["Ga", 0.0, 0.0, 0.3763], ["Ga", 0.1667, 0.3333, 0.3763], ["Ga", 0.3333, 0.6667, 0.3763], ["Ga", 0.3333, 0.1667, 0.3763], ["Ga", 0.5, 0.5, 0.3763], ["Ga", 0.6667, 0.8333, 0.3763], ["Ga", 0.5, 0.0, 0.3763], ["Ga", 0.6667, 0.3333, 0.3763], ["Ga", 0.8333, 0.6667, 0.3763], ["Ga", 0.8333, 0.1667, 0.3763], ["N", 0.1667, 0.6667, 0.3626], ["N", 0.3333, 1.0, 0.3626], ["N", 0.1667, 0.1667, 0.3626], ["N", 0.3333, 0.5, 0.3626], ["N", 0.5, 0.8333, 0.3626], ["N", 0.5, 0.3333, 0.3626], ["N", 0.6667, 0.6667, 0.3626], ["N", 0.8333, 1.0, 0.3626], ["N", 0.6667, 0.1667, 0.3626], ["N", 0.8333, 0.5, 0.3626], ["N", 0.0, 0.8333, 0.3626], ["N", 1.0, 0.3333, 0.3626], ["H", 0.3333, 1.0, 0.3409], ["H", 0.1667, 0.1667, 0.3409], ["H", 0.3333, 0.5, 0.3409], ["H", 0.5, 0.8333, 0.3409], ["H", 0.6667, 0.6667, 0.3409], ["H", 0.6667, 0.1667, 0.3409], ["H", 0.8333, 0.5, 0.3409], ["H", 0.0, 0.8333, 0.3409], ["H", 1.0, 0.3333, 0.3409], ["Ga", 0.9998, 0.4972, 0.0024], ["Ga", 0.171, 0.8335, 0.0013], ["Ga", 0.0004, 0.9926, 0.001], ["Ga", 0.1666, 0.3274, 0.9991], ["Ga", 0.3283, 0.6621, 0.0002], ["Ga", 0.3366, 0.1643, 0.9985], ["Ga", 0.5013, 0.4942, 0.0007], ["Ga", 0.6639, 0.8245, 0.0], ["Ga", 0.5034, 0.9987, 0.0004], ["Ga", 0.6726, 0.3262, 0.9962], ["Ga", 0.8348, 0.6627, 0.9976], ["Ga", 0.8315, 0.1602, 0.0027], ["N", 0.1675, 0.6646, 0.0151], ["N", 0.3371, 0.0008, 0.0139], ["N", 0.1684, 0.1628, 0.0131], ["N", 0.3318, 0.496, 0.0124], ["N", 0.497, 0.827, 0.0134], ["N", 0.5047, 0.3282, 0.0125], ["N", 0.668, 0.6606, 0.0137], ["N", 0.8323, 0.9921, 0.0138], ["N", 0.6682, 0.1634, 0.0149], ["N", 0.8316, 0.4958, 0.0132], ["N", 0.0003, 0.8278, 0.0139], ["N", 0.0017, 0.3288, 0.0133], ["Ga", 0.1672, 0.667, 0.056], ["Ga", 0.3342, 0.0008, 0.0552], ["Ga", 0.1675, 0.1662, 0.055], ["Ga", 0.3331, 0.4997, 0.0549], ["Ga", 0.4996, 0.8328, 0.0551], ["Ga", 0.5013, 0.3319, 0.0544], ["Ga", 0.6676, 0.6659, 0.055], ["Ga", 0.8329, 0.9983, 0.0555], ["Ga", 0.6663, 0.1671, 0.0556], ["Ga", 0.8316, 0.4993, 0.0547], ["Ga", 0.9993, 0.8317, 0.0552], ["Ga", 0.0007, 0.3329, 0.0554], ["N", 0.0, 0.5, 0.0689], ["N", 0.1667, 0.8333, 0.0689], ["N", 0.0, 0.0, 0.0689], ["N", 0.1667, 0.3333, 0.0689], ["N", 0.3333, 0.6667, 0.0689], ["N", 0.3333, 0.1667, 0.0689], ["N", 0.5, 0.5, 0.0689], ["N", 0.6667, 0.8333, 0.0689], ["N", 0.5, 0.0, 0.0689], ["N", 0.6667, 0.3333, 0.0689], ["N", 0.8333, 0.6667, 0.0689], ["N", 0.8333, 0.1667, 0.0689], ["Ga", 0.0, 0.5, 0.1106], ["Ga", 0.1667, 0.8333, 0.1106], ["Ga", 0.0, 0.0, 0.1106], ["Ga", 0.1667, 0.3333, 0.1106], ["Ga", 0.3333, 0.6667, 0.1106], ["Ga", 0.3333, 0.1667, 0.1106], ["Ga", 0.5, 0.5, 0.1106], ["Ga", 0.6667, 0.8333, 0.1106], ["Ga", 0.5, 0.0, 0.1106], ["Ga", 0.6667, 0.3333, 0.1106], ["Ga", 0.8333, 0.6667, 0.1106], ["Ga", 0.8333, 0.1667, 0.1106], ["N", 0.1667, 0.6667, 0.1243], ["N", 0.3333, 1.0, 0.1243], ["N", 0.1667, 0.1667, 0.1243], ["N", 0.3333, 0.5, 0.1243], ["N", 0.5, 0.8333, 0.1243], ["N", 0.5, 0.3333, 0.1243], ["N", 0.6667, 0.6667, 0.1243], ["N", 0.8333, 1.0, 0.1243], ["N", 0.6667, 0.1667, 0.1243], ["N", 0.8333, 0.5, 0.1243], ["N", 0.0, 0.8333, 0.1243], ["N", 1.0, 0.3333, 0.1243], ["Ga", 0.1667, 0.6667, 0.1659], ["Ga", 0.3333, 1.0, 0.1659], ["Ga", 0.1667, 0.1667, 0.1659], ["Ga", 0.3333, 0.5, 0.1659], ["Ga", 0.5, 0.8333, 0.1659], ["Ga", 0.5, 0.3333, 0.1659], ["Ga", 0.6667, 0.6667, 0.1659], ["Ga", 0.8333, 1.0, 0.1659], ["Ga", 0.6667, 0.1667, 0.1659], ["Ga", 0.8333, 0.5, 0.1659], ["Ga", 0.0, 0.8333, 0.1659], ["Ga", 1.0, 0.3333, 0.1659], ["N", 0.0, 0.5, 0.1796], ["N", 0.1667, 0.8333, 0.1796], ["N", 0.0, 0.0, 0.1796], ["N", 0.1667, 0.3333, 0.1796], ["N", 0.3333, 0.6667, 0.1796], ["N", 0.3333, 0.1667, 0.1796], ["N", 0.5, 0.5, 0.1796], ["N", 0.6667, 0.8333, 0.1796], ["N", 0.5, 0.0, 0.1796], ["N", 0.6667, 0.3333, 0.1796], ["N", 0.8333, 0.6667, 0.1796], ["N", 0.8333, 0.1667, 0.1796], ["Ga", 0.0, 0.5, 0.2212], ["Ga", 0.1667, 0.8333, 0.2212], ["Ga", 0.0, 0.0, 0.2212], ["Ga", 0.1667, 0.3333, 0.2212], ["Ga", 0.3333, 0.6667, 0.2212], ["Ga", 0.3333, 0.1667, 0.2212], ["Ga", 0.5, 0.5, 0.2212], ["Ga", 0.6667, 0.8333, 0.2212], ["Ga", 0.5, 0.0, 0.2212], ["Ga", 0.6667, 0.3333, 0.2212], ["Ga", 0.8333, 0.6667, 0.2212], ["Ga", 0.8333, 0.1667, 0.2212], ["N", 0.1667, 0.6667, 0.2349], ["N", 0.3333, 1.0, 0.2349], ["N", 0.1667, 0.1667, 0.2349], ["N", 0.3333, 0.5, 0.2349], ["N", 0.5, 0.8333, 0.2349], ["N", 0.5, 0.3333, 0.2349], ["N", 0.6667, 0.6667, 0.2349], ["N", 0.8333, 1.0, 0.2349], ["N", 0.6667, 0.1667, 0.2349], ["N", 0.8333, 0.5, 0.2349], ["N", 0.0, 0.8333, 0.2349], ["N", 1.0, 0.3333, 0.2349], ["H", 0.3333, 1.0, 0.2566], ["H", 0.1667, 0.1667, 0.2566], ["H", 0.3333, 0.5, 0.2566], ["H", 0.5, 0.8333, 0.2566], ["H", 0.6667, 0.6667, 0.2566], ["H", 0.6667, 0.1667, 0.2566], ["H", 0.8333, 0.5, 0.2566], ["H", 0.0, 0.8333, 0.2566], ["H", 1.0, 0.3333, 0.2566], ["O", 0.5735, 0.0226, 0.8473], ["N", 0.0054, 0.3054, 0.68], ["O", 0.0094, 0.5164, 0.638], ["O", 0.139, 0.6463, 0.6926], ["Sc", 0.3391, 0.8383, 0.6993], ["O", 0.4264, 0.4893, 0.9046], ["N", 0.8105, 0.0077, 0.863], ["O", 0.0304, 0.2219, 0.7406], ["Sc", 0.3228, 0.1481, 0.7155], ["O", 0.3176, 0.1668, 0.6354], ["O", 0.1604, 0.2989, 0.9588], ["O", 0.687, 0.1737, 0.6841], ["O", 0.5839, 0.5594, 0.8619], ["Si", 0.5154, 0.6271, 0.8837], ["Sc", 0.6049, 0.9568, 0.8839], ["Sc", 0.7424, 0.7535, 0.7793], ["Sc", 0.2267, 0.5905, 0.7832], ["Sc", 0.4943, 0.6805, 0.66], ["Sc", 0.8426, 0.2969, 0.7797], ["Sc", 0.8432, 0.4975, 0.9359], ["Sc", 0.9476, 0.5074, 0.7176], ["O", 0.4, 0.7761, 0.7964], ["Sc", 0.6588, 0.0024, 0.6593], ["Si", 0.997, 0.199, 0.6506], ["Sc", 0.6862, 0.8582, 0.7162], ["O", 0.1902, 0.9492, 0.7381], ["N", 0.845, 0.1713, 0.6356], ["N", 0.7105, 0.3067, 0.9572], ["Si", 0.2683, 0.9035, 0.7629], ["O", 0.4886, 0.3236, 0.6838], ["Si", 0.1634, 0.0326, 0.6496], ["Si", 0.3669, 0.179, 0.7757], ["N", 0.4039, 0.8821, 0.9079], ["Sc", 0.328, 0.3374, 0.6677], ["N", 0.3106, 0.0173, 0.7919], ["Sc", 0.117, 0.9103, 0.8231], ["O", 0.0221, 0.5262, 0.9637], ["O", 0.2975, 0.668, 0.9583], ["N", 0.1826, 0.8318, 0.9609], ["Sc", 0.9916, 0.0705, 0.7713], ["O", 0.6299, 0.7838, 0.9619], ["O", 0.4114, 0.0463, 0.6954], ["Sc", 0.6467, 0.6299, 0.9388], ["O", 0.3411, 0.5203, 0.6834], ["O", 0.9979, 0.9832, 0.961], ["Sc", 0.3354, 0.3289, 0.938], ["O", 0.6835, 0.4899, 0.9124], ["O", 0.6894, 0.0283, 0.7372], ["N", 0.2786, 0.4839, 0.7525], ["O", 0.4916, 0.4967, 0.6394], ["N", 0.8623, 0.8995, 0.7464], ["N", 0.1548, 0.8796, 0.6408], ["Sc", 0.9504, 0.6217, 0.7854], ["Sc", 0.4842, 0.695, 0.8223], ["N", 0.7554, 0.4386, 0.7921], ["Sc", 0.9776, 0.8211, 0.7302], ["O", 0.2875, 0.3163, 0.7142], ["O", 0.1642, 0.8007, 0.8471], ["O", 0.5822, 0.5923, 0.804], ["Sc", 0.872, 0.1786, 0.7118], ["Sc", 0.6334, 0.4564, 0.8217], ["O", 0.5585, 0.7426, 0.7486], ["O", 0.4565, 0.7083, 0.8645], ["N", 0.4792, 0.2069, 0.7479], ["N", 0.5261, 0.0076, 0.9602], ["Sc", 0.6665, 0.5028, 0.6625], ["Si", 0.1481, 0.6681, 0.9481], ["O", 0.1783, 0.948, 0.906], ["Si", 0.6846, 0.1466, 0.9477], ["Sc", 0.5004, 0.1707, 0.6584], ["O", 0.487, 0.4772, 0.9612], ["Sc", 0.5858, 0.1244, 0.7239], ["N", 0.6639, 0.3403, 0.6382], ["Sc", 0.751, 0.0441, 0.8234], ["Sc", 0.5142, 0.1262, 0.8224], ["O", 0.1973, 0.1069, 0.6809], ["Sc", 0.4871, 0.8155, 0.94], ["Sc", 0.0199, 0.831, 0.9389], ["O", 0.8401, 0.4996, 0.6842], ["O", 0.1612, 0.7404, 0.7702], ["Sc", 0.3987, 0.4426, 0.7843], ["N", 0.0493, 0.1092, 0.9038], ["O", 0.4546, 0.2954, 0.8014], ["O", 0.6465, 0.6799, 0.6893], ["O", 0.5132, 0.02, 0.6359], ["N", 0.0139, 0.0443, 0.6403], ["N", 0.5099, 0.8385, 0.6885], ["N", 0.827, 0.6754, 0.6398], ["Sc", 0.669, 0.4113, 0.7518], ["O", 0.9085, 0.1546, 0.7962], ["O", 0.0199, 0.4769, 0.7864], ["Sc", 0.2106, 0.787, 0.8866], ["O", 0.5499, 0.4991, 0.75], ["O", 0.884, 0.6132, 0.7431], ["O", 0.6463, 0.1173, 0.7953], ["O", 0.3393, 0.1662, 0.9582], ["O", 0.6096, 0.7513, 0.9071], ["O", 0.3402, 0.2127, 0.8986], ["Sc", 0.167, 0.5121, 0.6639], ["Sc", 0.8378, 0.8436, 0.6619], ["N", 0.8012, 0.3179, 0.7362], ["N", 0.2339, 0.2143, 0.7673], ["Si", 0.1831, 0.0848, 0.8901], ["O", 0.6726, 0.8656, 0.8021], ["O", 0.9633, 0.8101, 0.689], ["N", 0.0632, 0.6564, 0.9168], ["O", 0.6979, 0.1066, 0.9148], ["O", 0.8207, 0.1371, 0.9627], ["O", 0.5775, 0.2981, 0.8505], ["Si", 0.2014, 0.3137, 0.7426], ["Sc", 0.8312, 0.3373, 0.6573], ["O", 0.1559, 0.3271, 0.6371], ["Sc", 0.5554, 0.9012, 0.7704], ["Sc", 0.3565, 0.004, 0.9374], ["Sc", 0.5363, 0.3816, 0.8845], ["O", 0.8162, 0.0007, 0.6865], ["O", 0.3225, 0.651, 0.6371], ["Si", 0.9699, 0.0529, 0.8712], ["Sc", 0.4508, 0.5593, 0.7233], ["Sc", 0.0035, 0.6915, 0.6607], ["N", 0.1079, 0.045, 0.8562], ["Sc", 0.9843, 0.1358, 0.9428], ["N", 0.9407, 0.8016, 0.7974], ["N", 0.8369, 0.6633, 0.9566], ["O", 0.6667, 0.8391, 0.637], ["O", 0.3136, 0.5163, 0.8113], ["O", 0.4001, 0.9091, 0.7446]]}, "definitions": "The barrier for holes is the channel's valence edge less the insulator's, and that for electrons is the insulator's conduction edge less the channel's. By our own rule, the glass's valence edge passes over one filled level for every 20 anions, which in oxides usually puts it 0.2 to 0.7 eV under the highest, and with nitrogen can put it further. Its conduction edge passes over up to as many empty levels that are spread over fewer than ten atoms.", "run_times": ["r²SCAN and HSE06 on the channel's crystal (4 atoms): 11 s on 16 vCPUs (Intel Xeon).", "melt, quench and vibrations of the glass with PET-MAD, 6 runs (110 atoms): 1,286 to 1,954 s each on 4 vCPUs (AMD EPYC, Intel Xeon).", "r²SCAN relaxation of the glass in the DFT code, 6 runs (110 atoms): 197 to 553 s each on 16 vCPUs (Intel Xeon).", "levels of the glass in the DFT code, once with HSE06 and twice with dielectric-dependent PBE0, 6 runs (110 atoms): 325 to 717 s each on 16 vCPUs (Intel Xeon).", "melt and quench of the insulator on the channel with PET-MAD, 10 runs (295 atoms): 1,172 to 1,788 s each on 16 vCPUs (AMD EPYC).", "r²SCAN relaxation of the stack in the DFT code, 10 runs (385 atoms): 402 to 968 s each on 16 vCPUs (Intel Xeon)."]}